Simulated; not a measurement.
{"formula": "BaTeO3", "space_group": "P2_1/m", "property": "doping limits", "method": {"name": "r²SCAN supercells of the charged native defects, at one k-point, corrected for their size, and set against HSE06's band edges", "program": "VASP 6.6.1, with our DFT code for the band edges and the permittivity, and pydefect 0.10.1 for the correction", "known_error": "Where two crystals' limits differed by 0.75 eV or more, the one with the lower value had reached the higher measured carrier density in 26 of 26 p-type pairs, mostly against three oxides, and 36 of 47 n-type ones, and in wide gaps the limits can be too hopeful by 0.7 eV or more."}, "notes": ["The limits are from vacancies of Ba, Te and O; the vacancy of a whole TeO₃ ion; interstitial Ba, Te and O; the antisites O on Ba, O on Te, Ba on O, Te on O, Te on Ba and Ba on Te. Net charges are in brackets, with any spin. With its electrons paired, each is taken at its usual charges, or, if it has none, at growing charges of both signs, up to one that is too great for it, and beyond 4 only as far as its ions' full charges lead. Unpaired electrons are tried where one of those states has a level for them. A listed state needn't be the defect's stable one anywhere in the gap, and at a high charge may include carriers that the host traps beside it. No molecular ion was calculated as an interstitial. The supercell has 60 atoms, and its images lie 11.2 Å apart. There, at one mean-value k-point, away from Γ, VASP relaxed 88 defect structures with PBEsol, and then, with r²SCAN, each defect's best at each charge that it held. A relaxation stops, often at its first step in the second functional, once it is predicted to gain under 4 meV more in the first or 8 meV in the second, and that gain is counted. One that runs out of steps may have up to 50 meV left. The size correction (after Kumagai and Oba) uses a static permittivity of 8.9 to 19.6 by axis.", "A limit is the Fermi level at which the first of these native defects costs nothing, and says nothing of whether a dopant dissolves or is shallow.", "The remaining notes are on the crystal's structure and ground state.", "The gap in r²SCAN is typically 20 to 30% too narrow, by our tests."], "structure": {"cell": {"a": 4.638, "b": 5.937, "c": 7.102, "beta": 106.33}, "sites": [["Ba", "2e", 0.1608, 0.25, 0.3107], ["Te", "2e", 0.4292, 0.25, 0.8505], ["O", "2e", 0.8453, 0.25, 0.8872], ["O", "4f", 0.3223, 0.0123, 0.672]], "relaxed_in": "r²SCAN", "starting_structure": "a measured one from the Crystallography Open Database"}, "values": {"host_band_gap_eV": 3.9, "p_type_limit_above_valence_band_eV": null, "n_type_limit_below_conduction_band_eV": null, "growth_for_these_limits": "the best for each doping"}, "ground_state": {"method": "r²SCAN", "program": "our DFT code", "energy_above_hull_meV_per_atom": 0, "magnetic_order": "none"}, "repeats": [{"of": "the study of doping limits", "report": ["Where the record gives no value, any figure that this repeat has for it isn't a value either.", "The doping limits weren't repeated."]}], "notes_on_the_results": {"notes": ["Aligned by the mean electrostatic potential, HSE06's valence-band top lies 0.53 eV below r²SCAN's, and its conduction-band bottom 0.23 eV above r²SCAN's, whose gap is 3.13 eV with the supercell's settings. These values leave out spin–orbit coupling, which hardly changes the ground state's gap. HSE06 can make a gap this wide too narrow, and both limits too hopeful. In our tests the limits were up to 0.7 eV too hopeful in main-group oxides and nitrides, and the gaps fell shortest in salts, while those of titanates and a tantalate were about right. The chemical potentials are bounded by the crystal's competing phases, calculated in our DFT code with r²SCAN at 0 K, and by O₂ at 1000 K and 1 bar, with free energies from CODATA and the NIST-JANAF tables. Any lower form of its own formula is ignored.", "p-type limit: not settled, since the whole cell rearranged around Te on Ba (4+), which might pin first. The structures that did settle put it at 0.99 eV or more, counted from the valence-band top into the gap. With the Fermi level at that value, the O vacancy (2+) costs nothing. This is with chemical potentials, counted from the elements at 0 K, of −5.61 eV for Ba, −1.26 eV for Te and −1.20 eV for O, in equilibrium with solid Ba₃Te₂O₉ from the Materials Project and solid BaTeO₄ from the Materials Project.", "In that growth, with the Fermi level at the valence-band top, the formation energies, in the order in which the donors would pin it, are −1.98 eV for the O vacancy (2+), −1.59 eV for the TeO₃ vacancy (2+), −1.10 eV for Te on Ba (2+), −1.14 eV for Te on Ba (3+, spin 1/2), −0.94 eV for the TeO₃ vacancy (3+, spin 1/2), −1.17 eV for Ba on O (4+), −1.16 eV for Te on O (5+, spin 1/2), −0.83 eV for interstitial Te (4+), −0.79 eV for Te on O (4+), −0.41 eV for interstitial Te (5+, spin 1/2), −0.14 eV for Ba on O (5+, spin 1/2), −0.16 eV for interstitial Te (6+), 0.45 eV for interstitial Te (3+, spin 1/2), 0.51 eV for Te on O (3+, spin 1/2), 0.47 eV for interstitial Ba (2+), 1.45 eV for Te on O (2+), 2.47 eV for Ba on O (2+), 3.18 eV for O on Te (2+), 2.74 eV for Te on O (+, spin 1/2) and 3.01 eV for O on Te (+, spin 1/2). Where a defect costs more at a greater charge, by these energies it never takes that charge with the Fermi level in the gap. For a lower form of interstitial Te (6+), O on Ba (2+), O on Ba (4+), O on Te (4+), a lower form of Ba on O (4+), Ba on O (3+) and Te on O (6+) there is only a rough estimate from PBEsol, by which each would pin the Fermi level later. Around the O vacancy (2+), its nearest Te (at first 1.87 Å away) moves about 0.7 Å outwards.", "n-type limit: not settled, since the whole cell rearranged around O on Ba (4−), which might pin first. The structures that did settle put it at 0.42 eV or more, counted from the conduction-band bottom into the gap. With the Fermi level at that value, interstitial O (2−) costs nothing. This is with chemical potentials, counted from the elements at 0 K, of −4.19 eV for Ba, −0.05 eV for Te and −2.08 eV for O, in equilibrium with solid BaTe₂ from the Materials Project and solid BaTe from the Materials Project.", "In that growth, with the Fermi level at the conduction-band bottom, the formation energies, in the order in which the acceptors would pin it, are −0.84 eV for interstitial O (2−), −0.13 eV for the Ba vacancy (2−), 0.86 eV for the Te vacancy (4−), 1.22 eV for O on Ba (3−, spin 1/2), 1.59 eV for the Te vacancy (3−, spin 1/2), 1.34 eV for Ba on Te (2−), 0.73 eV for interstitial O (−, spin 1/2), 2.09 eV for O on Ba (2−), 3.92 eV for O on Te (2−), 5.28 eV for Ba on O (2−), 2.96 eV for Ba on Te (−, spin 1/2), 3.47 eV for the Ba vacancy (−, spin 1/2), 4.87 eV for O on Ba (−, spin 1/2), 5.45 eV for O on Te (−, spin 1/2) and 5.59 eV for Ba on O (−, spin 1/2). For a lower form of O on Te (2−), O on Te (4−), O on Te (6−) and Te on O (2−) there is only a rough estimate from PBEsol, by which each would pin the Fermi level later. Interstitial O (2−) has 2 Te at 2.07 Å and 2 Ba at 2.86 Å.", "The O vacancy (3+) is left out, since it doesn't hold that charge here, and takes electrons from the valence band or from distant atoms. Ba on O (4−), Ba on O (3−), Te on O (4−) and Te on O (3−) are left out, since each doesn't hold that charge here, and gives electrons to the conduction band or to distant atoms. Whether a defect holds a charge was tested only in PBEsol or r²SCAN, so a state that is left out might be held with the Fermi level between r²SCAN's band edge and HSE06's. A hole or an electron in a wide orbital that is made of a band's own states is taken to move with that band's edge from r²SCAN to HSE06. The formation energies above include that change, which is 0.53 eV for the TeO₃ vacancy (3+, spin 1/2), 0.53 eV for Ba on O (5+, spin 1/2) and 0.53 eV for the Ba vacancy (−, spin 1/2)."]}, "run_times": {"this_property": ["Our DFT code, r²SCAN single point (10 atoms, 48 k-points): 10 s on 4 vCPUs (Intel Xeon 6975P-C).", "Our DFT code, HSE06 single point with band energies (10 atoms, 36 k-points, bands at 4 k-points): 57 s on 16 vCPUs (AMD EPYC).", "Our DFT code, r²SCAN single point with band energies (10 atoms, 108 k-points, bands at 4 k-points): 12 s on 4 vCPUs (AMD EPYC).", "Our DFT code, r²SCAN DFPT Γ-point phonons, permittivity and Born charges with their ground state (10 atoms, 48 k-points, further k-points of its own for the field's response): 4.5 min on 4 vCPUs (AMD EPYC 7R43).", "Our DFT code, r²SCAN DFPT Γ-point phonons with their ground state (10 atoms, 200 k-points): 18 s on 16 vCPUs (AMD EPYC 9R45).", "pydefect, finite-size charge corrections, 123 runs: 2 to 4 s each on 4 vCPUs, summing to 4.7 min.", "Our DFT code, r²SCAN DFPT permittivity and Born charges with their ground state (10 atoms, 48 k-points, further k-points of its own for the field's response): 20 s on 16 vCPUs (AMD EPYC).", "Our DFT code, RPA@r²SCAN dielectric matrix at one q-point with its ground state (10 atoms, 4 k-points, 783 empty bands, 150 eV screening cutoff): 14 s on 16 vCPUs (AMD EPYC).", "Our DFT code, DD-RSH-CAM single point (10 atoms, 36 k-points): 37 s on 16 vCPUs (AMD EPYC).", "Our DFT code, DD-RSH-CAM's screened stand-in single point with band energies (10 atoms, 36 k-points, bands at 4 k-points): 66 s on 16 vCPUs (AMD EPYC).", "Its runs, timed or not, include those on the perfect crystal, and any on an element, but not those behind its hull of competing phases."]}}